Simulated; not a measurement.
{"formula": "InN", "space_group": "P6_3mc", "property": "relaxed structure and ground state", "method": {"name": "BEEF-vdW", "program": "VASP 6.6.1", "in_general": "The crystal is relaxed with density functional theory in VASP, a plane-wave PAW code, using BEEF-vdW, a nonlocal van der Waals functional that was trained on molecules, solids and surfaces, with spin. DFT starts from a learned potential's guess (PET-MAD or PET-OMat) where that lies near the starting structure, and from the starting structure too where the guess goes far. A few collinear magnetic orders are tried wherever a moment survives, and the relaxation keeps the starting symmetry unless such an order lowers it. All this is at 0 K, for perfectly ordered crystals, without zero-point energy, spin–orbit coupling or a Hubbard U. VASP gives the energies, forces and stresses, and our own optimiser moves the atoms and the cell, with the stress corrected for the finite cutoff."}, "structure": {"cell": {"a": 3.595, "c": 5.819}, "sites": [["In", "2b", "1/3", "2/3", 0], ["N", "2b", "1/3", "2/3", 0.3784]], "relaxed_in": "BEEF-vdW", "starting_structure": "a measured one from the Crystallography Open Database", "before_relaxation": {"space_group": "P6_3mc", "cell": {"a": 3.533, "c": 5.693}, "sites": [["In", "2b", "1/3", "2/3", 0], ["N", "2b", "1/3", "2/3", 0.375]]}}, "values": {"volume_Å3_per_atom": 16.28, "density_g_per_cm3": 6.57, "formation_energy_eV_per_atom": 0.15, "band_gap_eV": 0.0, "magnetic_order": "none"}, "measured": ["Measured at an unlisted temperature: a = 3.533 Å and c = 5.693 Å (Juza and Hahn, Zeitschrift für anorganische und allgemeine Chemie, 1938; COD 1010169). Cells that old were often given in kX units, and so may be 0.2% too short. The relaxed volume is 5.8% larger. In the measured cell, the relaxed fractional coordinates put every atom within 0.01 Å of its measured place."], "notes_on_the_results": {"notes": ["Relaxed InN: space group P6_3mc, 4 atoms in the primitive cell, 16.28 Å³ per atom, 6.57 g/cm³", "Neighbours: In has 4 N (3 at 2.19 and 1 at 2.20 Å) [InN₄ tetrahedron]. N has 4 In (3 at 2.19 and 1 at 2.20 Å). The shortest In–In distance is 3.57 Å.", "Formation energy: 0.150 eV per atom, from tetragonal In (space group I4/mmm) and N₂ molecules.", "Magnetism: no moments survive from a start with parallel spins.", "Band gap (BEEF-vdW): none, or under 0.05 eV, as the valence and conduction bands touch or nearly do. The density of states at the Fermi level, averaged over about 0.1 eV, is under 0.02 per eV per atom."]}, "run_times": {"this_calculation": ["VASP, BEEF-vdW single point (4 atoms, 100 k-points, spin-polarised, light settings): 30 s on 16 vCPUs (AMD EPYC).", "The learned potential PET-OMat, finite-difference Hessian to precondition DFT's relaxation, 2 runs (4 atoms): 9 s each on 4 vCPUs (AMD EPYC).", "VASP, BEEF-vdW relaxation, 2 runs (4 atoms, 3 steps): 76 s (405 k-points) and 1.9 min (2,025 k-points) on 16 vCPUs (AMD EPYC).", "VASP, BEEF-vdW single point with band energies (4 atoms, 847 k-points, bands at 620 k-points): 89 s on 16 vCPUs (AMD EPYC).", "Together these used 84 vCPU-minutes."]}}